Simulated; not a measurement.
{"formula": "Mg3AgZn8", "space_group": "P3m1", "property": "Bader charges", "method": {"name": "r²SCAN, with Bader's analysis of the density", "program": "our DFT code", "known_error": "In our tests on over 100 crystals, our DFT code's and VASP's mean charges of an element differed by 0.01 e in the median, and by about 0.3 e at most, in perchlorates, where our DFT code's match a calculation with all the electrons."}, "notes": ["Sites are numbered by element in the order of the structure's list, and are given only where an element's atoms differ by 0.05 e or more.", "A Bader charge is not an oxidation state: in a salt it's usually smaller, and in an alloy it also counts how the atoms share the space.", "Our own script averages the atoms' charges, and gives any maximum of the density on a bond between two like atoms of a non-metal or metalloid to those atoms.", "Electrons between the atoms, as in an electride, count as an atom's unless the density has a maximum there."], "structure": {"cell": {"a": 5.075, "c": 8.456}, "sites": [["Mg", "1a", 0, 0, 0], ["Mg", "1a", 0, 0, 0.3769], ["Mg", "1b", "1/3", "2/3", 0.5082], ["Ag", "1b", "1/3", "2/3", 0.8749], ["Zn", "1c", "2/3", "1/3", 0.4442], ["Zn", "1c", "2/3", "1/3", 0.9427], ["Zn", "3d", 0.4976, 0.5024, 0.1919], ["Zn", "3d", 0.8357, 0.1643, 0.6939]], "relaxed_in": "r²SCAN", "starting_structure": "a calculated one from the Alexandria database"}, "values": {"mean_charges_e": {"Mg": 1.57, "Ag": -0.42, "Zn": -0.54}, "charges_of_unlike_sites_e": {"Zn1": -0.97, "Zn2": -0.35, "Zn3": -0.59, "Zn4": -0.41}, "mean_basin_volumes_Å3": {"Mg": 6.4, "Ag": 21.3, "Zn": 18.5}}, "ground_state": {"method": "r²SCAN", "program": "our DFT code", "energy_above_hull_meV_per_atom": 0, "magnetic_order": "none"}, "run_times": {"this_property": ["Our DFT code, r²SCAN single point with Bader charges (12 atoms, 576 k-points): 60 s on 4 vCPUs (AMD EPYC)."]}}